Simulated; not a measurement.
{"formula": "Na3Ac2UTe6", "space_group": "C2/m", "property": "altermagnetism and spin splitting", "method": {"name": "r²SCAN+rVV10", "program": "dft", "known_error": "Its classing of a given order agreed with a second analysis for all 137 antiferromagnets in our tests, so it is as sure as the calculated order and structure."}, "notes": ["The values leave out spin–orbit coupling.", "The remaining notes are on the crystal's structure and ground state.", "A partly filled 5f shell has several states in r²SCAN, and a calculation can end in one that is up to 0.1 eV per atom above the lowest, with another gap and another ranking of the magnetic orders.", "The moments on uranium are the spins alone, without the orbital moment, which opposes the spin and is usually as large or larger. The real moments on uranium, and their order, may be quite different, or they may vanish.", "With moments on an open 5f shell, the gap in r²SCAN+rVV10 was typically one to two thirds of HSE06's in our tests, both without spin–orbit coupling, which may narrow them.", "With spin–orbit coupling a gap in r²SCAN+rVV10 is usually too narrow, so it needn't be nearer the real one than the gap without.", "r²SCAN+rVV10 can choose the wrong magnetic order, or give one to a crystal that really has none."], "caution": "The crystal's structure or ground state is in some doubt; see the notes after the results.", "values": {"is_altermagnet": false, "largest_spin_moment_within_a_sphere_μB": 2.81}, "structure": {"cell": {"a": 20.073, "b": 4.676, "c": 9.196, "beta": 101.74}, "sites": [["Na", "2a", 0, 0, 0], ["Na", "4i", 0.3326, 0, 0.6667], ["Ac", "4i", 0.3347, 0, 0.17], ["U", "2c", 0, 0, 0.5], ["Te", "4i", 0.1629, 0, 0.575], ["Te", "4i", 0.1654, 0, 0.0861], ["Te", "4i", 0.4977, 0, 0.7382]], "relaxed_in": "r²SCAN+rVV10", "starting_structure": "a calculated one from the Alexandria database"}, "ground_state": {"method": "r²SCAN+rVV10", "program": "dft", "energy_above_hull_meV_per_atom": 6, "magnetic_order": "antiferromagnetic"}, "notes_on_the_results": {"notes": ["In the calculated order, spins are opposed in all of the U–U pairs at 4.68 Å. The real crystal's pattern can be another.", "It isn't an altermagnet, since a translation takes one spin's atoms to the other's, which makes the two spins' bands the same at every k-point. None of the orders that were searched is one.", "The remaining notes are on the crystal's structure and ground state.", "The ground state's band edges weren't searched for again with spin–orbit coupling, so its gap with that may be too wide."]}}